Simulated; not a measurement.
{"formula": "Li4SeO5", "space_group": "C2/c", "property": "point defect", "of": {"defect": "Tm on Li's site", "site": ["Li", "8f", 0.1063, 0.1717, 0.4432]}, "method": {"name": "HSE06 supercell at one k-point, with the atoms held where r²SCAN left them after a search in PBEsol, and corrected for its size, with the 4f electrons of Tm held in the core, as many as Tm³⁺ has", "program": "VASP 6.6.1, with our DFT code for the band gap and the permittivities, and pydefect 0.10.1 for the correction", "known_error": "This sort of defect wasn't checked systematically, but donors' levels deeper than 0.1 eV were 0.3 eV from measured ones on average, and anion vacancies' 0.5 eV; any level at which the 4f shell of Tm gains or loses an electron is missing, and so is any charge that needs one."}, "notes": ["Charges from +2 to 0 were calculated, in a supercell of 80 atoms whose images lie 9.7 Å apart. There, at one mean-value k-point, away from Γ, VASP relaxed twelve defect structures with PBEsol, and then, with r²SCAN, the best at each charge that the defect held. A relaxation stops, often at its first step in the second functional, once it is predicted to gain under 4 meV more in the first or 8 meV in the second, and that gain is counted. One that runs out of steps may have up to 50 meV left. The size correction (after Kumagai and Oba) uses a static permittivity of 5.8 to 12.8 by axis. Of two sites it is on the one that is lowest at a charge of +2, by 0.42 eV in PBEsol. Its other charges were started only there, and on another site its levels may differ.", "Only the nearest neighbours are listed, so longer bonds may be left out.", "The remaining notes are on the crystal's structure and ground state.", "The gap in r²SCAN is typically 20 to 30% too narrow, by our tests."], "caution": "Some of these results are doubtful; see the notes after them.", "structure": {"cell": {"a": 8.692, "b": 5.725, "c": 7.797, "beta": 98.22}, "sites": [["Li", "8f", 0.1063, 0.1717, 0.4432], ["Li", "8f", 0.1984, 0.3354, 0.1464], ["Se", "4e", 0, 0.6714, 0.25], ["O", "4e", 0, 0.3711, 0.25], ["O", "8f", 0.0889, 0.1785, 0.9265], ["O", "8f", 0.178, 0.3288, 0.6596]], "relaxed_in": "r²SCAN", "starting_structure": "a calculated one from the Materials Project"}, "values": {"host_band_gap_eV": 4.81, "stable_charges": [2, 0], "further_charges_may_be_stable": true, "transition_levels": [{"charges": "+2/0", "above_valence_band_eV": 2.61, "below_conduction_band_eV": 2.2}]}, "ground_state": {"method": "r²SCAN", "program": "our DFT code", "energy_above_hull_meV_per_atom": 0, "magnetic_order": "none"}, "notes_on_the_results": {"notes": ["VASP then ran HSE06 on three of the defect's structures and on the perfect cell, with the atoms held. Those are the states that were stable in r²SCAN or might become so, and the hybrid hasn't tested any other charge. The valence-band top is the perfect cell's highest level, moved by r²SCAN's step from its k-point to the true top, and the gap of 4.8 eV is HSE06's by our DFT code.", "As the Fermi level rises through the gap, the defect's charge goes from +2 to 0. (+2/0) lies 2.61 eV above the valence-band top and 2.20 eV below the conduction-band bottom. It takes more than one electron at once (negative U), and there the charge +1 lies 0.17 eV higher. No negative state was found to be stable in the gap.", "Counting from the valence-band top, the study from r²SCAN's energies, in the same gap, has (+2/0) at 2.48 eV.", "At a charge of +2, it has 5 O at 2.07 to 2.22 Å, where Li had 5 O at 1.93 to 2.14 Å. At a charge of 0, it has 5 O at 2.02 to 2.24 Å, where Li had 5 O at 1.93 to 2.14 Å, and one O atom has moved 0.7 Å off its site.", "The 4f electrons of Tm are held in the core, so any band edge, level or trapping that they would bring is left out. No run was made at a negative charge, since the search stops where PBEsol shows no level of the defect's own for more electrons, so such a state isn't ruled out.", "HSE06 often makes so wide a gap too narrow, by a few tenths of an eV or, in the widest, by over 2 eV, so levels may lie further from one edge or both than is given, and one just inside the true gap may be missed.", "The remaining notes are on the crystal's structure and ground state.", "Learned potentials relaxed some other structures of this formula and put them higher, and DFT didn't calculate them, so one may still be lower."]}, "run_times": {"this_property": ["Our DFT code, r²SCAN single point (20 atoms, 48 k-points): 14 s on 4 vCPUs (Intel Xeon Platinum 8175M).", "Our DFT code, HSE06 single point with band energies (20 atoms, 30 k-points, bands at 2 k-points): 23 s on 16 vCPUs (AMD EPYC).", "Our DFT code, r²SCAN single point with band energies (20 atoms, 108 k-points, bands at 4 k-points): 7 s on 4 vCPUs (AMD EPYC).", "Our DFT code, r²SCAN DFPT Γ-point phonons, permittivity and Born charges with their ground state (20 atoms, 48 k-points, further k-points of its own for the field's response): 25 s on 16 vCPUs (AMD EPYC).", "pydefect, finite-size charge corrections, 11 runs: 2 to 3 s each on 4 vCPUs, summing to 28 s.", "Its runs, timed or not, include those on the perfect crystal, and the semilocal search for the defect's structures."]}}